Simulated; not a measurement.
{"formula": "Mg9Si5", "space_group": "P6_3/m", "property": "elastic stiffness", "method": {"name": "r²SCAN, from the stresses under strains of about 1% with the atoms relaxed, at 0 K", "program": "dft", "known_error": "In our tests of r²SCAN on semiconductors and insulators without moments, the bulk modulus was typically 6% from the measured one (167 crystals), and the shear modulus 4%, mostly too high (57)."}, "notes": ["The constants are the independent ones, in Voigt's notation, with x along a and y in the plane of a and b.", "The first three moduli are a polycrystal's, as Hill's means of Reuss's and Voigt's bounds, and they give the sound speeds and the Debye temperature. The hydrostatic bulk modulus is a single crystal's, in the limit of zero pressure. The minimum conductivity is Cahill's estimate of what vibrations alone would carry in the same solid fully disordered, at high temperature, and isn't the crystal's.", "An elastically stable crystal can still have unstable vibrations."], "caution": "The crystal's structure or ground state is in some doubt; see the notes after the results.", "structure": {"cell": {"a": 7.141, "c": 12.287}, "sites": [["Mg", "6h", 0.3459, 0.0719, 0.25], ["Mg", "12i", 0.0843, 0.679, 0.0831], ["Si", "2c", "1/3", "2/3", 0.25], ["Si", "4e", 0, 0, 0.1007], ["Si", "4f", "1/3", "2/3", 0.5871]], "relaxed_in": "r²SCAN", "starting_structure": "a calculated one from the Materials Project"}, "values": {"bulk_modulus_GPa": 62.2, "shear_modulus_GPa": 42.6, "young_modulus_GPa": 104, "poisson_ratio": 0.22, "elastically_stable": true, "elastic_constants_GPa": {"C11": 138, "C12": 34.3, "C13": 18.4, "C33": 142, "C44": 28.6}, "density_g_per_cm3": 2.2, "hydrostatic_bulk_modulus_GPa": 62.2, "bulk_modulus_bounds_GPa": [62.2, 62.2], "shear_modulus_bounds_GPa": [40.3, 45.0], "universal_anisotropy_index": 0.58, "bulk_over_shear_modulus": 1.46, "young_moduli_along_x_y_z_GPa": [128, 128, 138], "linear_compressibilities_along_x_y_z_per_TPa": [5.19, 5.19, 5.71], "longitudinal_sound_speed_km_per_s": 7.36, "transverse_sound_speed_km_per_s": 4.4, "mean_sound_speed_km_per_s": 4.87, "debye_temperature_K": 540, "minimum_lattice_thermal_conductivity_W_per_m_K": 1.2}, "ground_state": {"method": "r²SCAN", "program": "dft", "energy_above_hull_meV_per_atom": 70, "magnetic_order": "none"}, "notes_on_the_results": {"notes": ["The remaining notes are on the crystal's structure and ground state.", "Learned potentials relaxed some other structures of this formula and put them higher, and DFT didn't calculate them, so one may still be lower.", "In r²SCAN, a gap as narrow as this crystal's is often half the real one, or less."]}, "run_times": {"this_property": ["r²SCAN relaxation in a fixed cell for the elastic constants, 4 runs (28 atoms, 320 k-points): from 63 s (4 steps) to 5.3 min (5 steps) on 16 vCPUs, summing to 13 min."]}}